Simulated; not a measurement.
{"formula": "SrCuInS3", "space_group": "P2_1/m", "property": "point defect", "of": {"defect": "F on S's site", "site": ["S", "2e", 0.56, 0.25, 0.8422]}, "method": {"name": "r²SCAN supercell at one k-point, searched from several starting structures in PBEsol, corrected for its size, and set against HSE06's band edges", "program": "VASP 6.6.1, with our DFT code for the band edges and the permittivity, and pydefect 0.10.1 for the correction"}, "notes": ["F₂ is taken as no richer than at 1000 K and 1 bar, and all else is at 0 K.", "Only the nearest neighbours are listed, so longer bonds may be left out.", "The remaining notes are on the crystal's structure and ground state.", "r²SCAN puts Cu's and Ag's filled d levels too high, so such a compound's gap is typically 0.6 to 1.1 eV too narrow, and can close."], "caution": "Some of these results are doubtful; see the notes after them.", "structure": {"cell": {"a": 8.117, "b": 3.914, "c": 8.478, "beta": 104.28}, "sites": [["Sr", "2e", 0.1881, 0.25, 0.2435], ["Cu", "2e", 0.0696, 0.25, 0.5795], ["In", "2e", 0.667, 0.25, 0.1561], ["S", "2e", 0.1117, 0.25, 0.8631], ["S", "2e", 0.56, 0.25, 0.8422], ["S", "2e", 0.7754, 0.25, 0.4702]], "relaxed_in": "r²SCAN", "starting_structure": "a calculated one from the Open Quantum Materials Database"}, "values": {"host_band_gap_eV": 1.67, "stable_charges": null, "transition_levels": [{"charges": "+1/0", "above_valence_band_eV": null, "below_conduction_band_eV": null}, {"charges": "0/-1", "above_valence_band_eV": null, "below_conduction_band_eV": null}, {"charges": "-1/-3", "above_valence_band_eV": 1.65, "below_conduction_band_eV": 0.01}], "formation_energy_with_fermi_level_at_valence_band_top_eV": {"+1": 0.42, "0": null, "-1": 3.2, "-2": 4.88, "-3": 6.51}, "formation_energy_with_fermi_level_in_mid_gap_eV": null, "growth_for_these_energies": {"favours_the_defect": "most", "chemical_potentials_from_elements_at_0_K_eV": {"F": -4.4, "S": -1.0}, "in_equilibrium_with": ["the phases into which the crystal would decompose, in its place", "elemental Cu", "solid SrS from the Materials Project", "solid CuInS₂ from the Materials Project", "solid SrF₂ from the Materials Project", "solid SrIn₂S₄ from the Materials Project"]}, "unpaired_electrons": {"+1": 0, "0": 1, "-1": 0, "-3": 0}}, "ground_state": {"method": "r²SCAN", "program": "our DFT code", "energy_above_hull_meV_per_atom": 48, "magnetic_order": "none"}, "notes_on_the_results": {"notes": ["Charges from +1 to −3 were calculated, in a supercell of 48 atoms whose images lie 10.2 Å apart. There, at one mean-value k-point, away from Γ, VASP relaxed 22 defect structures with PBEsol, and then, with r²SCAN, the best at each charge that the defect held. A relaxation stops, often at its first step in the second functional, once it is predicted to gain under 4 meV more in the first or 8 meV in the second, and that gain is counted. One that runs out of steps may have up to 50 meV left. The size correction (after Kumagai and Oba) uses a static permittivity of 12 to 21 by axis. Of three sites it is on the one that is lowest at a charge of +1, by 0.14 and 0.81 eV in PBEsol. Its other charges were started only there, and on another site its levels may differ.", "Aligned by the mean electrostatic potential, HSE06's valence-band top lies 0.66 eV below r²SCAN's, and its conduction-band bottom 0.01 eV above r²SCAN's, whose gap is 1.00 eV with the supercell's settings. Unless it is said below, a deep level stays put while those edges move, so its depth changes by that edge's shift.", "The charges' crossing (+1/−1) lies 1.39 eV above the valence-band top. The level (−1/−3) takes more than one electron at once, but there the charge −2 lies 0.02 eV higher, so near that a negative U isn't shown.", "At a charge of +1, it has 1 In at 2.38 Å and 2 Sr at 2.50 Å, where S had 3 In at 2.59 to 2.69 Å and 2 Sr at 3.05 Å (of which 2 In are now 3.47 Å away), and lies 0.7 Å off the site. At a charge of −1, it has 2 Sr at 2.31 to 2.35 Å and 1 In at 2.62 Å, where S had 3 In at 2.59 to 2.69 Å and 2 Sr at 3.05 Å (of which 2 In are now 3.33 to 3.71 Å away), and lies 1.1 Å off the site. At a charge of −3, it has 2 Sr at 2.29 Å, where S had 3 In at 2.59 to 2.69 Å and 2 Sr at 3.05 Å (of which 3 In are now 3.11 to 3.20 Å away), and lies 1.2 Å off the site. At a charge of 0 the defect has the localised electron. 43% of its orbital is on one In, with 31% in all on four S nearby. The In's bond to F, of 2.38 Å, lengthens by 0.34 Å, and its 5 bonds to S, of 2.61 to 2.65 Å, lengthen by between 0.09 and 0.14 Å.", "These energies put the crystal 48 meV per atom above its competing phases of other formulas, so it is taken as level with them, which narrows the chemical potentials' range or fixes them.", "The following capture's numbers are only for information, and aren't settled, since the energy of one of its two charges isn't. At a charge of 0 the defect can capture a hole from the valence-band top, which frees 1.16 eV. The atoms then move, by 2.9 amu^½ Å in mass-weighted distance, and give 0.69 eV to phonons, so the emission peaks at 0.48 eV. Of that relaxation, 0.17 eV is the correction for the cell's size, mostly for the ions' polarisation beyond it. The motion and its forces are only those within the cell. By the forces that set off that motion, the phonons' mean energy is 28 meV, and so the Huang–Rhys factor is 25. That makes the band 0.32 eV wide at half its height in the cold, and 0.46 eV at 300 K. The two states' parabolas cross 0.08 eV up, which is the classical barrier to capture without light. Any error in HSE06's gap passes into these energies.", "That near the conduction-band bottom, and at so high a charge, (−1/−3) may not lie in the gap at all, given the error of the correction for the cell's size.", "At a charge of 0 the electron is loosely trapped. In our tests such ones came out up to 1.1 eV deeper than in HSE06, so that charge's energy and levels aren't settled. That charge may be the lowest in mid-gap, so the energy there isn't settled.", "These numbers aren't settled, and are only for information. The charges that came out stable are +1, 0, −1 and −3. With the Fermi level at the valence-band top, the formation energy came out at 1.59 eV at a charge of 0. A localised carrier's energy is from an orbital of the distorted cell without it, and moves with its band edge from r²SCAN to HSE06. Counted from the valence-band top, the runs put the level (+1/0) at 1.16 eV and the level (0/−1) at 1.61 eV. In mid-gap the formation energy came out at 1.26 eV."], "on_the_method": {"known_error": "Twenty donors' levels were 0.15 eV from measured ones on average, but the seven deeper than 0.1 eV were 0.4 off and the worst 1.4; formation energies were 0.5 eV off for Schottky and Frenkel pairs, nearly all in halides, and a like calculation of neutral oxygen vacancies was 0.8 eV off."}}, "run_times": {"this_property": ["Our DFT code, r²SCAN single point (12 atoms, 36 k-points): 11 s on 4 vCPUs (Intel Xeon).", "Our DFT code, HSE06 single point with band energies (12 atoms, 70 k-points, bands at 1 k-point): 97 s on 16 vCPUs (AMD EPYC).", "Our DFT code, r²SCAN single point with band energies (12 atoms, 72 k-points, bands at 4 k-points): 20 s on 4 vCPUs (Intel Xeon).", "Our DFT code, r²SCAN DFPT Γ-point phonons, permittivity and Born charges with their ground state (12 atoms, 80 k-points, further k-points of its own for the field's response): 91 s on 16 vCPUs (Intel Xeon).", "pydefect, finite-size charge corrections, 28 runs: 2 to 4 s each on 4 vCPUs (Intel Xeon), summing to 61 s.", "Its runs, timed or not, include those on the perfect crystal, and any on an element, but not those behind its hull of competing phases."]}}